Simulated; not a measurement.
{"formula": "MgGaAlTe2Se2", "space_group": "P1", "property": "band gap", "method": {"name": "HSE06, without phonons or spin–orbit coupling, but for the values that name the coupling", "program": "dft", "known_error": "In our tests on 150 semiconductors to which it gave 1 to 4 eV, HSE06 missed the measured gap by 0.3 eV on average, and was up to about 1 eV too narrow in ionic ones."}, "notes": ["HSE06's band edges were sought on its k-mesh, at points where the ground state's bands lie at or near their edges, and where its own levels pointed to a narrower gap. So a place that symmetry doesn't fix is usually taken from those bands, and is only rough.", "The change that spin–orbit coupling makes to the gap is from HSE06 made self-consistent with it.", "In our tests on 16 gaps under 4 eV, HSE06 with the coupling was 0.2 eV narrower than measured on average, and it can be 1 eV narrower in an ionic crystal.", "Coordinates of k are in the reciprocal axes of the conventional cell."], "structure": {"cell": {"a": 5.929, "b": 5.993, "c": 6.935, "alpha": 114.31, "beta": 114.51, "gamma": 90.22}, "sites": [["Mg", "1a", 0, 0, 0], ["Ga", "1a", 0.5007, 0.4612, 0.0058], ["Al", "1a", 0.7255, 0.2263, 0.5034], ["Te", "1a", 0.1303, 0.5826, 0.7235], ["Te", "1a", 0.8858, 0.8428, 0.2822], ["Se", "1a", 0.3891, 0.3687, 0.2694], ["Se", "1a", 0.5996, 0.1052, 0.7407]], "relaxed_in": "r²SCAN+rVV10", "starting_structure": "a calculated one from the Open Quantum Materials Database"}, "values": {"band_gap_eV": 2.61, "gap_type": "indirect", "valence_top_at": "near k = (0, 0.29, 0.11)", "conduction_bottom_at": "zone-boundary point k = (0, 0, 0.5)", "least_direct_gap_eV": 2.74, "least_direct_gap_at": "Γ", "band_gap_with_spin_orbit_eV": 2.53, "least_direct_gap_with_spin_orbit_eV": 2.57}, "ground_state": {"method": "r²SCAN+rVV10", "program": "dft", "energy_above_hull_meV_per_atom": 45, "band_gap_eV": 2.13, "band_gap_with_spin_orbit_eV": 2.07, "magnetic_order": "none"}, "run_times": {"this_property": ["HSE06 single point with band energies, 2 runs (7 atoms, bands at 2 k-points): 25 s (3×3×3 k-mesh) and 50 s (4×4×4 k-mesh) on 16 vCPUs (AMD EPYC).", "HSE06+SOC single point with band energies (7 atoms, 3×3×3 k-mesh, bands at 2 k-points): 2.0 min on 16 vCPUs (AMD EPYC).", "Together these used 52 vCPU-minutes."]}}